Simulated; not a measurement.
{"formula": "PbMoO4", "space_group": "I4_1/a", "property": "the elastic constants, and the bulk, shear and Young's moduli", "method": {"name": "small strains, starting from the crystal as relaxed in vdW-DF-cx", "program": "VASP 6.6.1", "run_in": "vdW-DF-cx", "as_run": ["VASP strained the relaxed crystal, in vdW-DF-cx."], "in_general": "The cell is strained slightly along each independent direction, its atoms are relaxed, and the elastic constants are read from the stresses, in the ground state's own method and magnetic order. The moduli are Hill's means for a dense polycrystal at 0 K. They say how a perfect crystal gives at first, and nothing of when it yields or breaks. Our DFT code, VASP or ABINIT gives the forces and stresses, and our own scripts fit the constants to them. Outside our DFT code they also relax the atoms, and they correct VASP's stress for its cutoff."}, "notes": ["VASP strained the relaxed crystal, in vdW-DF-cx."], "structure": {"origin_choice": 2, "cell": {"a": 5.438, "c": 12.035}, "sites": [["Pb", "4a", 0, 0.25, 0.125], ["Mo", "4b", 0, 0.25, 0.625], ["O", "16f", 0.1408, 0.0157, 0.7069]], "relaxed_in": "vdW-DF-cx", "starting_structure": "a measured one from the Crystallography Open Database"}, "values": {"bulk_modulus_in_GPa": 74, "shear_modulus_in_GPa": 27, "Young's_modulus_in_GPa": 72}, "notes_on_the_results": {"notes": ["Elastic constants in GPa (atoms relaxed under strains of about 1%, x along a and y in the plane of a and b): C₁₁ = 113, C₁₂ = 68.9, C₁₃ = 52.8, C₃₃ = 95.4, C₄₄ = 26.7, C₆₆ = 41.5, C₁₆ = −13.1.", "A polycrystal, by Hill's mean: bulk modulus 73.7 GPa, shear modulus 27.0 GPa, Young's modulus 72.1 GPa, Poisson's ratio 0.34."]}, "run_times": {"this_calculation": ["The learned potential PET-OMat, finite-difference Hessian to precondition DFT's relaxation, 5 runs (12 atoms): 9 to 10 s each on 4 vCPUs (AMD EPYC), summing to 48 s.", "VASP, vdW-DF-cx relaxation in a fixed cell for the elastic constants, 5 runs (12 atoms, 128 k-points): from 97 s (1 step) to 15 min (5 steps) on 16 vCPUs, summing to 43 min.", "Together these used 12 vCPU-hours."]}}